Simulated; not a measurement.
{"formula": "Fr2TiTe3O12", "space_group": "R-3m", "property": "refractive index and optical absorption", "method": {"name": "r²SCAN by independent particles, moved to HSE06's gap, without excitons, local fields, phonons or spin–orbit coupling", "program": "dft", "known_error": "In our tests on 54 crystals with direct gaps over 1.2 eV, it missed the refractive index measured below the gap by 3% on average, while Abbe numbers were about a quarter too high, and absorption near the edge was often only half the measured."}, "notes": ["If p, d or f levels of Te form a band edge, spin–orbit coupling mixes them, which can brighten a weak or forbidden transition, though not one that parity forbids, and can shrink the spread between polarisations.", "The onsets share the error of HSE06's gap. In our tests on 25 oxides of early transition metals to which it gave 2 to 4 eV, HSE06 missed the measured gap, mostly an edge of absorption, by 0.4 eV on average, and was usually too wide.", "The remaining notes are on the crystal's structure and ground state.", "Nearly all the compounds of Fr from which the hull is built are copies of like elements' compounds, so a missing competing phase is likelier than usual.", "The gap in r²SCAN is typically 20 to 30% too narrow, by our tests."], "structure": {"cell": {"a": 7.235, "c": 17.636}, "sites": [["Fr", "6c", 0, 0, 0.3709], ["Ti", "3a", 0, 0, 0], ["Te", "9d", 0.5, 0, 0.5], ["O", "18h", 0.1269, 0.8731, 0.9358], ["O", "18h", 0.1298, 0.8702, 0.1917]], "relaxed_in": "r²SCAN", "starting_structure": "a guess, made by putting other elements into another crystal's structure, with its cell estimated from like compounds, by learned potentials and a fit to DFT's volumes"}, "values": {"refractive_index_at_long_wavelengths": 1.98, "electronic_permittivity": 3.92, "refractive_index_at_589_nm": 2.04, "refractive_index_at_589_nm_by_polarisation": {"across c": 2.0, "along c": 2.1}, "birefringence_at_long_wavelengths": 0.079, "birefringence_at_589_nm": 0.097, "abbe_number": 23, "onset_of_direct_absorption_at_1_per_μm_eV": 3.83, "onset_above_band_gap_eV": 0.56, "onset_of_direct_absorption_at_10_per_μm_eV": 4.19, "direct_absorption_at_589_nm_per_μm": 0, "efficiency_of_an_ideal_solar_cell_0.5_μm_thick_by_direct_absorption_percent": 0.2}, "ground_state": {"method": "r²SCAN", "program": "dft", "energy_above_hull_meV_per_atom": 0, "magnetic_order": "none"}, "notes_on_the_results": {"notes": ["Every transition is moved up by 1.02 eV, which makes the least direct gap 3.61 eV, as in HSE06. The band gap in HSE06 is 3.27 eV, and without phonons nothing is absorbed between the two.", "The transition across r²SCAN's least direct gap, at Γ, is forbidden or nearly so: its Kane energy 2|p|²/m is under 0.01 eV. The first transition at that point whose mean Kane energy is 1 eV or more lies 0.20 eV higher.", "Some polarisation reaches 1 per μm at 3.81 eV, and at 4.02 eV all of them do, a spread of 0.21 eV. By axis, it is first reached at 3.81 eV across c and 4.02 eV along c.", "Up to 11 eV, the mean ε₂, smoothed by 0.1 eV, has peaks of 3.0 at 5.2 eV, 3.5 at 5.9 eV and 4.3 at 10.1 eV."]}, "run_times": {"this_property": ["HSE06 single point with band energies (18 atoms, 50 k-points, bands at 3 k-points): 27 s on 32 vCPUs (Intel Xeon).", "r²SCAN single point with independent-particle optics, 2 runs (18 atoms, 4×4×4 k-mesh): 38 s (1 k-point for the optics, 35 empty bands) and 10 min (62 empty bands, k·p interpolation between the k-points) on 4 vCPUs (Intel Xeon).", "Together these used 58 vCPU-minutes."]}}